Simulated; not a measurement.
{"formula": "Ca3Si3O8(OH)2", "space_group": "P-1", "property": "Seebeck coefficient against doping and temperature", "of": {"carriers": "holes"}, "method": {"name": "Boltzmann equation at a constant relaxation time, on HSE06's bands with spin–orbit coupling, as our own script fitted them to its levels and r²SCAN's", "program": "The DFT code and BoltzTraP2 26.3.1", "known_error": "In our only tests with gaps over 1 eV in r²SCAN, on three oxides and TiCoSb, whose gaps reach 2.2 eV, it fell short of all 14 measured coefficients, typically by a third. Our checks add no k-points between the lines that a note describes, so a value can occasionally be off by several times what they show, above all where many bands cross near an edge, as in a supercell."}, "notes": ["Each mass is that of one parabolic band with as many holes and the same conductivity or Seebeck coefficient.", "The values without an axis are for grains of all orientations side by side. In so low a symmetry the axes are the conductivity's principal ones, which are found anew at each doping and temperature.", "While one sign of carrier conducts, the coefficient depends on how the relaxation time changes with energy, and not on its length. The second set of values has scattering in proportion to the density of states, which in doped crystals missed measurements by more, nearly always falling short, and sometimes had the wrong sign.", "The highest power factor is sought among the dopings of 10¹⁷ to 10²¹ per cm³ that give the coefficient the carriers' own sign, and leave the Fermi level within 0.5 eV of the gap.", "Doping only moves the Fermi level in the static crystal's bands, which is crude at 10²¹ per cm³. Phonon drag and polarons are left out, and whether the crystal can be so doped or so heated isn't calculated.", "The remaining notes are on the crystal's structure and ground state.", "The gap in r²SCAN is typically 20 to 30% too narrow, by our tests."], "caution": "Some of these results are doubtful; see the notes after them.", "values": {"net_doping_per_cm3": [1e+18, 1e+19, 1e+20, 1e+21], "seebeck_coefficient_microvolt_per_K": {"300 K": [677, 478, 280, 82], "600 K": [729, 531, 332, 134], "900 K": [772, 574, 376, 182]}, "seebeck_coefficient_with_scattering_by_density_of_states_microvolt_per_K": {"300 K": [650, 452, 254, 58], "600 K": [707, 508, 310, 110], "900 K": [749, 551, 352, 158]}, "seebeck_coefficient_by_axis_microvolt_per_K": {"best conducting": {"300 K": [667, 469, 271, 91], "600 K": [735, 537, 338, 141], "900 K": [782, 583, 385, 194]}, "second": {"300 K": [690, 492, 293, 74], "600 K": [720, 522, 322, 120], "900 K": [752, 554, 355, 154]}, "third": {"300 K": [661, 462, 263, 71], "600 K": [743, 545, 348, 167], "900 K": [819, 620, 423, 236]}}, "conductivity_over_relaxation_time_1e18_per_ohm_m_s": {"300 K": [0.0046, 0.046, 0.45, 3.4], "600 K": [0.0028, 0.028, 0.28, 2.2], "900 K": [0.002, 0.02, 0.2, 1.7]}, "conductivity_over_relaxation_time_by_axis_1e18_per_ohm_m_s": {"best conducting": {"300 K": [0.0071, 0.071, 0.68, 5.2], "600 K": [0.0043, 0.043, 0.42, 3.4], "900 K": [0.0031, 0.031, 0.31, 2.7]}, "second": {"300 K": [0.0059, 0.059, 0.58, 4.6], "600 K": [0.0037, 0.037, 0.36, 2.8], "900 K": [0.0024, 0.024, 0.24, 2.0]}, "third": {"300 K": [0.00083, 0.0083, 0.08, 0.51], "600 K": [0.00049, 0.0049, 0.048, 0.38], "900 K": [0.0004, 0.004, 0.039, 0.36]}}, "fermi_level_below_the_valence_band_top_eV": {"300 K": [-0.15, -0.09, -0.03, 0.05], "600 K": [-0.36, -0.24, -0.12, 0.02], "900 K": [-0.58, -0.4, -0.22, -0.03]}, "conductivity_mass_in_electron_masses": {"300 K": [6.1, 6.1, 6.3, 8.2], "600 K": [10, 10, 10, 13], "900 K": [14, 14, 14, 17]}, "seebeck_mass_in_electron_masses": {"300 K": [4.1, 4.1, 4.0, 2.9], "600 K": [3.1, 3.1, 3.1, 2.6], "900 K": [2.9, 2.9, 2.9, 2.7]}, "highest_power_factor_over_relaxation_time_1e10_W_per_m_K2_s": {"300 K": 4.4, "600 K": 4.7, "900 K": 5.6}, "doping_at_that_power_factor_per_cm3": {"300 K": 3e+20, "600 K": 5e+20, "900 K": 9e+20}, "seebeck_coefficient_at_that_power_factor_microvolt_per_K": {"300 K": 188, "600 K": 196, "900 K": 191}, "gap_of_these_bands_eV": 6.63}, "structure": {"cell": {"a": 6.805, "b": 6.953, "c": 9.473, "alpha": 95.74, "beta": 108.68, "gamma": 95}, "sites": [["Ca", "2i", 0.1825, 0.2792, 0.3446], ["Ca", "2i", 0.2427, 0.096, 0.6801], ["Ca", "2i", 0.2676, 0.847, 0.0082], ["H", "2i", 0.0211, 0.4006, 0.6538], ["H", "2i", 0.0862, 0.4694, 0.8796], ["Si", "2i", 0.2705, 0.8023, 0.3759], ["Si", "2i", 0.2762, 0.304, 0.0489], ["Si", "2i", 0.3289, 0.6239, 0.661], ["O", "2i", 0.089, 0.1919, 0.0884], ["O", "2i", 0.0899, 0.6079, 0.2947], ["O", "2i", 0.1477, 0.9748, 0.4193], ["O", "2i", 0.1972, 0.7697, 0.7254], ["O", "2i", 0.2061, 0.4079, 0.5926], ["O", "2i", 0.2118, 0.5008, 0.9693], ["O", "2i", 0.3661, 0.1594, 0.9481], ["O", "2i", 0.4015, 0.8559, 0.2706], ["O", "2i", 0.4136, 0.7212, 0.5323], ["O", "2i", 0.4466, 0.3949, 0.2136]], "relaxed_in": "r²SCAN", "starting_structure": "a measured one from the Crystallography Open Database"}, "ground_state": {"method": "r²SCAN", "program": "dft", "energy_above_hull_meV_per_atom": 0, "magnetic_order": "none"}, "notes_on_the_results": {"notes": ["The holes are so heavy that they may hop rather than move in bands, which the calculation assumes.", "The bands are r²SCAN's, corrected by a fit to HSE06's own levels at 37 k-points. Near the edges the fit misses a point that is left out of it by about 1 meV, on average.", "The bands have a gap of 6.63 eV, against a gap of 5.53 eV in r²SCAN with spin–orbit coupling.", "Within 0.3 eV of their top, the valence bands have maxima at the zone-boundary point k = (0, 0.5, 0) (one valley), at the zone-boundary point k = (−0.5, 0.5, 0.5) (one valley, 0.20 eV lower) and at the zone-boundary point k = (0.5, 0, 0) (one valley, 0.29 eV lower). Here k is in the reciprocal axes of the conventional cell. Valleys with a barrier of under 15 meV between them count as one. Where two bands cross, the interpolation can make the crossing look like a valley.", "The sums count the calculated bands' states within 1.2 eV of the band edges, with BoltzTraP2's limit on the Fermi function's argument (fd._FD_XMAX) set to 60. For the second set, our script finds the mean squared velocity at each energy in bins of 0.005 meV, on up to eight randomly shifted k-meshes.", "BoltzTraP2 interpolated the bands from 1,188 k-points that symmetry leaves distinct, and misses further points near the edges by about 1 meV. The crystal's lattice planes lie up to 8.9 Å apart, so each k-point near a band edge was put on a line of 16 across the zone, at right angles to those planes. As a check, the sums were repeated with lines of half as many, and with a Fourier series that is smoother from one line to the next, each time with other random shifts. That changes the given tables of Seebeck coefficients and conductivities by 3% or less, with a coefficient's size taken as at least 86 μV/K and at most 500."]}, "run_times": {"this_property": ["r²SCAN+SOC single point with band energies, 5 runs (36 atoms, 24 k-points): from 21 s (bands at 7 k-points) to 1.7 min (bands at 52 k-points) on 16 vCPUs, summing to 5.0 min.", "Gaussian-process model of a hybrid's correction to the bands, 3 runs: 1 to 2 s each on 4 vCPUs, summing to 5 s.", "HSE06+SOC single point with band energies, 5 runs (36 atoms, 12 k-points, bands at 6 k-points, light settings): 65 s to 2.8 min each on 32 vCPUs, summing to 7.6 min.", "r²SCAN+SOC single point with band energies, 14 runs (36 atoms, 24 k-points): from 79 s (bands at 72 k-points) to 4.0 min (bands at 73 k-points) on 16 vCPUs (Intel Xeon), summing to 37 min.", "BoltzTraP2, band interpolation and Boltzmann transport, 3 runs (36 atoms, 18 bands): from 35 s (596 irreducible k-points) to 47 s (1,188 irreducible k-points) on 4 vCPUs (AMD EPYC), summing to 2.1 min.", "BoltzTraP2, band interpolation and search for valleys (36 atoms, 18 bands, 176 irreducible k-points): 5 s on 4 vCPUs (AMD EPYC).", "Together these used 16 vCPU-hours."]}}